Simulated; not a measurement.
{"formula": "Sc3InS6", "space_group": "R3", "property": "point defect", "of": {"defect": "In on S's site", "site": ["S", "9b", 0.0107, 0.3102, 0.0975]}, "method": {"name": "DD-RSH-CAM supercell at one k-point, with the atoms held where r²SCAN left them after a search in PBEsol, and corrected for its size", "program": "VASP 6.6.1, with our DFT code for the band gap and the permittivities, and pydefect 0.10.1 for the correction"}, "notes": ["VASP then ran DD-RSH-CAM on four of the defect's structures and on the perfect cell, with the atoms held. Those are the states that were stable in r²SCAN or might become so, and the hybrid hasn't tested any other charge. The valence-band top is the perfect cell's highest level, moved by r²SCAN's step from its k-point to the true top, and the gap of 2.7 eV is DD-RSH-CAM's by our DFT code. DD-RSH-CAM's share of exact exchange falls from 100% at short range to 13% at long range, which is the inverse of the crystal's electronic permittivity, and is half way between at 0.4 Å.", "The remaining notes are on the crystal's structure and ground state.", "The gap in r²SCAN is typically 20 to 30% too narrow, by our tests."], "caution": "Some of these results are doubtful; see the notes after them.", "values": {"host_band_gap_eV": 2.74, "stable_charges": [3, 2, 1, 0], "further_charges_may_be_stable": true, "transition_levels": [{"charges": "+3/+2", "above_valence_band_eV": 1.78, "below_conduction_band_eV": 0.95}, {"charges": "+2/+1", "above_valence_band_eV": 1.84, "below_conduction_band_eV": 0.89}, {"charges": "+1/0", "above_valence_band_eV": 2.71, "below_conduction_band_eV": 0.03, "kind": "shallow donor"}]}, "structure": {"cell": {"a": 6.495, "c": 17.626}, "sites": [["Sc", "3a", 0, 0, 0], ["Sc", "3a", 0, 0, 0.1958], ["Sc", "3a", 0, 0, 0.5049], ["In", "3a", 0, 0, 0.7017], ["S", "9b", 0.0015, 0.69, 0.5972], ["S", "9b", 0.0107, 0.3102, 0.0975]], "relaxed_in": "r²SCAN", "starting_structure": "a calculated one from the Alexandria database"}, "ground_state": {"method": "r²SCAN", "program": "our DFT code", "energy_above_hull_meV_per_atom": 45, "magnetic_order": "none"}, "notes_on_the_results": {"notes": ["Charges from +3 to −3 were calculated, in a supercell of 50 atoms whose images lie 9.5 Å apart. There, at one mean-value k-point, away from Γ, VASP relaxed 18 defect structures with PBEsol, and then, with r²SCAN, the best at each charge that the defect held. A relaxation stops, often at its first step in the second functional, once it is predicted to gain under 4 meV more in the first or 8 meV in the second, and that gain is counted. One that runs out of steps may have up to 50 meV left. The size correction (after Kumagai and Oba) uses a static permittivity of 20 to 23 by axis. Of two sites it is on the one that is lowest at a charge of −3, by 0.46 eV in PBEsol. Its other charges were started only there, and on another site its levels may differ.", "As the Fermi level rises through the gap, the defect's charge seems to go from +3 to +2, then +1, then 0. (+3/+2) lies 1.78 eV above the valence-band top and 0.95 eV below the conduction-band bottom. (+2/+1) lies 1.84 eV above the valence-band top and 0.89 eV below the conduction-band bottom. (+1/0) is shallow: no deeper state of its electron was found, and a hydrogen-like model with a calculated band mass of 0.79 free-electron masses binds it by roughly 0.025 eV. No negative state was found to be stable in the gap.", "Counting from the valence-band top, the study from r²SCAN's energies, in HSE06's gap of 2.4 eV, has (+3/+2) at 1.53 eV; (+2/+1) at 1.58 eV; (+1/0) shallow, about 0.025 eV from the conduction-band bottom by a hydrogen-like model. That puts (+3/+2) 0.87 eV and (+2/+1) 0.82 eV below HSE06's conduction-band bottom.", "At a charge of +1, it has 3 S at 2.61 to 2.88 Å, 1 In at 2.88 Å and 1 Sc at 2.89 Å, where S had 1 In at 2.56 Å and 3 Sc at 2.57 to 2.63 Å (of which 2 Sc are now 3.27 to 4.22 Å away), and lies 1.5 Å off the site. At a charge of +2, with one unpaired electron and 33% of the atoms' spin on one In, it has 3 S at 2.62 to 2.86 Å, 1 Sc at 2.94 Å and 1 In at 2.96 Å, where S had 1 In at 2.56 Å and 3 Sc at 2.57 to 2.63 Å (of which 2 Sc are now 3.28 to 4.28 Å away), and lies 1.6 Å off the site. At a charge of +3, it has 4 S at 2.63 to 3.08 Å and 1 Sc at 2.96 Å, where S had 1 In at 2.56 Å and 3 Sc at 2.57 to 2.63 Å (of which 2 Sc are now 3.25 to 4.28 Å away and 1 In is now 3.22 Å away), and lies 1.6 Å off the site.", "In DD-RSH-CAM some of the charge is in a band at a charge of 0, so that state is left out.", "These further numbers aren't settled. A state at a charge of 0 isn't counted, since some of the charge is in a band. If it is counted, then by DD-RSH-CAM's own states, at +3, +2, +1 and 0, (+1/0) lies 0.16 eV below the conduction-band bottom. The energy of so spread an electron depends on the cell. At its one k-point, the perfect crystal's lowest empty level lies 0.28 eV above the conduction-band bottom, and the electron gains up to 0.24 eV by exchange with itself.", "No charge more positive than +3 was calculated, though it may reach one, so a level may be missing. Only the nearest neighbours are listed, so longer bonds may be left out.", "The study in r²SCAN has these doubts, which the hybrid hasn't tested. A separate search, for the crystal's doping limits, found this defect lower, with a formation energy at the valence-band top of −3.32 eV at a charge of +5 and −2.45 eV at +4, though perhaps on another site. So a stable charge or a level may be missing or wrong here.", "A shallow level's depth isn't the hybrid's own, since the model takes its mass and permittivity from the study in r²SCAN. The charge +2 is stable by only 0.03 eV, which is within this method's error, so it may not be stable at all."], "on_the_method": {"known_error": "This sort of defect wasn't checked systematically, but donors' levels deeper than 0.1 eV were 0.4 eV from measured ones on average, and anion vacancies' 0.2 eV."}}, "run_times": {"this_property": ["Our DFT code, r²SCAN DFPT permittivity and Born charges with their ground state (10 atoms, 81 k-points, further k-points of its own for the field's response): 45 s on 4 vCPUs (Intel Xeon Platinum 8175M).", "Our DFT code, RPA@r²SCAN dielectric matrix at one q-point with its ground state (10 atoms, 4 k-points, 895 empty bands, 150 eV screening cutoff): 15 s on 16 vCPUs (AMD EPYC).", "Our DFT code, DD-RSH-CAM single point (10 atoms, 50 k-points): 46 s on 16 vCPUs (Intel Xeon).", "Our DFT code, DD-RSH-CAM's screened stand-in single point with band energies (10 atoms, 50 k-points, bands at 2 k-points): 58 s on 16 vCPUs (AMD EPYC).", "Our DFT code, r²SCAN single point (10 atoms, 50 k-points): 7 s on 4 vCPUs (Intel Xeon 6975P-C).", "Our DFT code, HSE06 single point with band energies (10 atoms, 50 k-points, bands at 2 k-points): 57 s on 16 vCPUs (AMD EPYC).", "Our DFT code, r²SCAN single point with band energies (10 atoms, 98 k-points, bands at 4 k-points): 12 s on 4 vCPUs (Intel Xeon Platinum 8259CL).", "Our DFT code, r²SCAN DFPT Γ-point phonons, permittivity and Born charges with their ground state (10 atoms, 81 k-points, further k-points of its own for the field's response): 5 s on one H100 GPU.", "pydefect, finite-size charge corrections, 22 runs: 2 to 4 s each on 4 vCPUs (AMD EPYC), summing to 53 s.", "Its runs, timed or not, include those on the perfect crystal, and the semilocal search for the defect's structures."]}}